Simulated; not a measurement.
{"formula": "Cu3CoS4", "space_group": "P-43m", "property": "magnetic ordering temperature, exchange couplings and magnons", "method": {"name": "r²SCAN linear response, with a classical Monte Carlo", "program": "The DFT code and UppASD 6.0.2"}, "notes": ["The spins are turned slightly, with all the electrons free to relax, and the energy is mapped on E = −Σ J e·e over pairs of unit vectors, so a positive J favours parallel spins.", "The Curie–Weiss temperature is much rougher than an ordering temperature, and can have the wrong sign where couplings compete.", "A coupling's neighbours are the number of such pairs that an atom of its first site has, on average.", "The remaining notes are on the crystal's structure and ground state.", "Without a U, r²SCAN can turn an insulating sulfide or selenide with moments into a metal, as r²SCAN did GaV₄S₈ in our tests, though most such metals had no gap in HSE06 either.", "r²SCAN can give a metal moments that are too large, or that the real one lacks, and can choose the wrong order."], "caution": "Some of these results are doubtful; see the notes after them.", "values": {"neel_temperature_K": 64, "mean_field_temperature_K": 106, "curie_weiss_temperature_K": 54, "model_keeps_the_order": true, "magnon_bandwidth_meV": 73, "fastest_magnon_speed_km_per_s": 20, "slowest_magnon_speed_km_per_s": 15, "mean_spins_with_what_they_induce_μB": {"Co": 3.6}, "chief_couplings": [{"pair": "Co–Co", "distance_Å": 5.28, "neighbours": 4, "spins": "parallel", "J_meV": 10.9}, {"pair": "Co–Co", "distance_Å": 5.28, "neighbours": 2, "spins": "opposed", "J_meV": -3.6}, {"pair": "Co–Co", "distance_Å": 7.46, "neighbours": 8, "spins": "opposed", "J_meV": -2.1}, {"pair": "Co–Co", "distance_Å": 7.46, "neighbours": 4, "spins": "parallel", "J_meV": 0.9}, {"pair": "Co–Co", "distance_Å": 9.14, "neighbours": 8, "spins": "opposed", "J_meV": -1.1}, {"pair": "Co–Co", "distance_Å": 11.8, "neighbours": 8, "spins": "parallel", "J_meV": 0.6}, {"pair": "Co–Co", "distance_Å": 11.8, "neighbours": 16, "spins": "half opposed", "J_meV": 0.0}, {"pair": "Co–Co", "distance_Å": 12.93, "neighbours": 16, "spins": "opposed", "J_meV": -0.38}, {"pair": "Co–Co", "distance_Å": 12.93, "neighbours": 8, "spins": "parallel", "J_meV": 0.04}]}, "structure": {"cell": {"a": 5.277}, "sites": [["Cu", "3c", 0, 0.5, 0.5], ["Co", "1b", 0.5, 0.5, 0.5], ["S", "4e", 0.2549, 0.2549, 0.2549]], "relaxed_in": "r²SCAN", "starting_structure": "a calculated one from the Alexandria database"}, "ground_state": {"method": "r²SCAN", "program": "dft", "energy_above_hull_meV_per_atom": 107, "magnetic_order": "antiferromagnetic"}, "notes_on_the_results": {"notes": ["In this calculation it is a metal. The moments on Cu (0.17 μB) and S (0.24 μB) count as induced, and not as spins. Induced moments are by Hirshfeld's partitioning.", "All of one atom's couplings add up to: Co +86.5 meV. In such a sum each counts as positive where it favours this order. The model fades them out between 12 and 24 Å, and each sum is of the faded ones, though the chief couplings are given whole. Pairs that the crystal's symmetry relates have different couplings in this order, which no Heisenberg model on a rigid lattice would give. One cause may be that the order strains the cell, so that the pairs' lengths differ from those listed by up to 0.16 Å. The couplings are therefore averaged for all but the magnons, and then add up to: Co +27.4 meV. In the model, parallel spins lie 6.7 meV per spin above this order, with the structure held.", "In the model this order is stable against every small turn, so no spiral, canting or other order lies lower.", "Couplings that oppose this order cancel 46% of those that favour it. The Monte Carlo's figure is sensitive to errors in that share.", "The magnons are from linear spin-wave theory without anisotropy. The higher magnons would be broadened by the electrons' spin flips.", "The response is on a k-mesh of 432 points, with a smearing of 0.1 eV.", "A metal's distant couplings converge slowly. In our test on 142 metals of up to 16 atoms, by the force theorem, a k-mesh 1.5 times as fine, with the couplings faded out by 36 Å, changed the mean-field temperature by a median 1%. It changed those stiffnesses and magnon speeds that we would give as values by a median 3%, and one in ten by over 14%, and it reversed the order's stability against small turns in 9 of the metals.", "The remaining notes are on the crystal's structure and ground state.", "Another structure of this formula, one built by analogy in space group I-42m, lies 69 meV per atom below the crystal.", "The Co ions lie on a symmetry axis and, by a rough count from the net moment, may have their d level partly filled, and no run started from a Jahn–Teller distortion that alternates from ion to ion. So r²SCAN could have missed a gap that needs such a distortion, or an order of the orbitals or charges.", "In its magnetic order, a distortion strains the crystal by up to 2.0%, which is averaged out in the structure that is given."]}, "run_times": {"this_property": ["r²SCAN single point (16 atoms, 75 k-points, spin-polarised, light settings): 25 s on 4 vCPUs (Intel Xeon).", "r²SCAN single point with exchange couplings (16 atoms, 432 k-points, spin-polarised): 7.4 min on 16 vCPUs (Intel Xeon).", "UppASD, classical Heisenberg Monte Carlo temperature scan with the model's ground state and spin waves (2 spins and 404 couplings per cell, supercells of some thousands of spins): 4.9 min on 2 vCPUs (AMD EPYC).", "Together these used 2.2 vCPU-hours."]}}